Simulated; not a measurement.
{"formula": "InSnF3", "space_group": "Cmc2_1", "property": "refractive index and optical absorption", "method": {"name": "r²SCAN+rVV10 by independent particles, moved to HSE06's gap, without excitons, local fields, phonons or spin–orbit coupling", "program": "dft", "known_error": "In our tests on 54 crystals with direct gaps over 1.2 eV, it missed the refractive index measured below the gap by 3% on average, while Abbe numbers were about a quarter too high, and absorption near the edge was often only half the measured."}, "notes": ["Local fields would lower the index and the absorption most for light polarised perpendicular to its layers. In our tests on four layered semiconductors, that index less the one within the layers was 0.2 to 0.6 too high, so a large birefringence may be half the real one, and a small one many times too small or of the wrong sign.", "The onsets share the error of HSE06's gap. In our tests on 31 oxides and halides of Zn, Cd, Ga, In, Ge, Sn or Sb, HSE06's gap was nearly always narrower than the measured one, by 0.55 eV on average.", "Coordinates of k are in the reciprocal axes of the conventional cell.", "The remaining notes are on the crystal's structure and ground state.", "The gap of a halide in r²SCAN+rVV10 is typically 25 to 35% too narrow, by our tests."], "caution": "The crystal's structure or ground state is in some doubt; see the notes after the results.", "structure": {"cell": {"a": 3.629, "b": 15.592, "c": 6.467}, "sites": [["In", "4a", 0, 0.1536, 0], ["Sn", "4a", 0, 0.413, 0.0034], ["F", "4a", 0, -0.0005, 0.5759], ["F", "4a", 0, 0.1676, 0.6311], ["F", "4a", 0, 0.4224, 0.3292]], "relaxed_in": "r²SCAN+rVV10", "starting_structure": "a calculated one from the Alexandria database"}, "values": {"refractive_index_at_long_wavelengths": 2.14, "electronic_permittivity": 4.59, "refractive_index_at_589_nm": 2.32, "refractive_index_at_589_nm_by_polarisation": {"along a": 2.52, "along b": 2.16, "along c": 2.27}, "birefringence_at_long_wavelengths": 0.225, "birefringence_at_589_nm": 0.354, "abbe_number": 7.3, "onset_of_direct_absorption_at_1_per_μm_eV": 3.09, "onset_above_band_gap_eV": 0.01, "onset_of_direct_absorption_at_10_per_μm_eV": 3.1, "direct_absorption_at_589_nm_per_μm": 0, "efficiency_of_an_ideal_solar_cell_0.5_μm_thick_by_direct_absorption_percent": 3.6}, "ground_state": {"method": "r²SCAN+rVV10", "program": "dft", "energy_above_hull_meV_per_atom": 116, "magnetic_order": "none"}, "notes_on_the_results": {"notes": ["Every transition is moved up by 0.41 eV, which makes the least direct gap 3.09 eV, as in HSE06. That is also its band gap, to within 0.02 eV.", "The transition across r²SCAN+rVV10's least direct gap, at a point near k = (0.5, 0, 0.5), is allowed: its Kane energy 2|p|²/m is 2.85 eV, as a mean over polarisations (7.5 along a, 0.16 along b and 0.86 along c). Several states lie at each end, and the Kane energy is summed over those at one end.", "The polarisations' onsets lie close together: their spread, from where one reaches 1 per μm to where all do, is 0.06 eV.", "Up to 10 eV, the mean ε₂, smoothed by 0.1 eV, has peaks of 7.7 at 4.4 eV, 3.2 at 7.0 eV and 3.0 at 7.8 eV.", "Sunlight (AM1.5G) offers 1.4 mA/cm² above the band gap of 3.08 eV, of which a film 500 nm thick on a mirror, with no reflection at its front, absorbs 1.4. With only the radiative loss of a perfect absorber with that gap, a film's efficiency would be 3.6%.", "The remaining notes are on the crystal's structure and ground state.", "The crystal's relaxation moved far from the starting structure."]}, "run_times": {"this_property": ["HSE06 single point with band energies (10 atoms, 80 k-points, bands at 4 k-points): 18 s on 16 vCPUs (AMD EPYC).", "r²SCAN+rVV10 single point with independent-particle optics (10 atoms, 135 k-points, 85 bands, k·p interpolation between the k-points): 54 s on 4 vCPUs (Intel Xeon).", "r²SCAN+rVV10 single point with independent-particle optics (10 atoms, 135 k-points, 1 k-point for the optics, 18 empty bands): 41 s on 4 vCPUs (Intel Xeon).", "Together these used 11 vCPU-minutes."]}}